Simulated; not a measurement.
{"material": "amorphous Ta₂O₅ on monolayer MoSe₂", "family": "amorphous insulators on monolayer channels", "design": {"channel": "MoSe2", "host": "Ta", "guest": null, "share": 0.5, "nitrogen": 0}, "what": "one periodic stack of amorphous Ta₂O₅ and monolayer MoSe₂, with two interfaces", "formula": "Mo12Ta34H8O89Se24", "method": "A stack is periodic, with one perfect trigonal prismatic sheet of 12 formula units between the two faces of a film of the insulator. The film was melted and quenched alone by the learned potential PET-MAD, with every mass set to 25 u, and four hydrogens on each face, which extra anions balance (two H₂O in an oxide). Restraints kept it within 21 Å, the anions apart, and each hydrogen on an anion near its face. That potential, with D3's dispersion, laid the sheet on the film and set the stack's height. Then r²SCAN+rVV10 relaxed its atoms for up to about eight steps at Γ, and r²SCAN at one other k-point lined up the sheet and the film's middle by the potentials at their atoms. The insulator's edges are medians over 6 cells of the glass alone, which PET-MAD quenched and r²SCAN relaxed. They are from PBE0 with 1/ε∞ of exact exchange, in one snapshot of PET-MAD's zero-point and 300 K vibrations. The sheet is cut from the 2H crystal, as r²SCAN+rVV10 relaxes that. Its edges are the free sheet's in HSE06, each moved as spin–orbit coupling moves r²SCAN's. The code is our DFT code, but for the crystal, the spin–orbit shifts and the glass's ε∞, which are VASP's.", "check_against_measurements": {"summary": "This method failed its check, against 20 barriers for holes by photoemission on MoS₂ and WS₂ of one or more layers. A change of insulator was 1.31 eV off (root mean square), where 0.5 was allowed and predicting no change gives 1.28. The values were 1.0 eV off, and the worst, one each of TiO₂ and ZnO, 2.5 eV. Three changes of channel on silica were 0.95 eV off, against 0.57. Six conduction edges by internal photoemission were from 0.4 eV too low to 1.4 eV too high. These figures are from before hydrogen was tethered to the anions in the melt. The channel's gap, which the barrier for electrons subtracts, is unchecked, as are the density, the permittivity and the bonds.", "properties": {}}, "caveats": ["The barriers rest on the dipoles of the film's faces, which the potential and the assumed amount of hydrogen set, and the standard errors leave that out. The potential feels no long-range field, and nothing keeps a film unpolarised. So a stack's barriers are for the film's middle, between faces whose own can differ by 2 eV. An insulator that is grown on a sheet may meet it quite differently, and its screening of the sheet's gap isn't included.", "A stack has a gap if r²SCAN gives it over 0.3 eV at its one k-point. The others are averaged in, and the mean is unsound if they are the majority.", "By our own rule, a cell is partly crystallised if its cations' strongest Bragg peak is over half a perfect crystal's. Glassy ones have 0.15 to 0.4 of it, and some lie between.", "The hybrid's gaps of these glasses can miss those of real films by about 2 eV either way. Silica's is 9.9 eV against a measured 8.9 (Afanas'ev and Stesmans, 2000).", "The quick quench leaves defects in some films, such as molecules of water, or silicon with under four anions."], "this_stack": {"electron_barrier_ev": 0.948, "hole_barrier_ev": 2.932, "r2scan_gap_at_one_k_point_ev": 1.997}, "mean_of_all_stacks": {"electron_barrier_ev": 0.66, "hole_barrier_ev": 3.221, "percent_with_a_gap": 100.0}, "partly_crystallised": false, "strongest_bragg_peak_of_the_cations": 0.261, "closest_pair_across_without_hydrogen": {"atoms": "Se–O", "angstrom": 2.96}, "hydrogens_on_no_anion": 0, "oxygens_with_two_or_more_hydrogens": 1, "quench_ps": 13.8, "structure_from_learned_potential": {"lattice_angstrom": [[11.46, 0.0, 0.0], [-5.73, 9.924, 0.0], [0.0, 0.0, 25.906]], "sites_fractional": [["Mo", 0.149, 0.6865, 0.0591], ["Se", 0.8149, 0.3525, 0.995], ["Se", 0.8162, 0.3535, 0.1225], ["Mo", 0.3149, 0.0191, 0.0597], ["Se", 0.9825, 0.6874, 0.9954], ["Se", 0.9824, 0.6856, 0.1234], ["Mo", 0.1475, 0.1856, 0.0601], ["Se", 0.8161, 0.8537, 0.9961], ["Se", 0.8147, 0.8527, 0.1241], ["Mo", 0.3149, 0.52, 0.059], ["Se", 0.9806, 0.1857, 0.9966], ["Se", 0.9815, 0.1881, 0.1233], ["Mo", 0.4817, 0.8542, 0.0587], ["Se", 0.1494, 0.5204, 0.9949], ["Se", 0.1491, 0.5202, 0.1231], ["Mo", 0.4813, 0.3516, 0.0597], ["Se", 0.1479, 0.0184, 0.9967], ["Se", 0.148, 0.0194, 0.1241], ["Mo", 0.6489, 0.6871, 0.0596], ["Se", 0.3145, 0.3516, 0.9958], ["Se", 0.3153, 0.3537, 0.1235], ["Mo", 0.8148, 0.0198, 0.0602], ["Se", 0.4827, 0.6869, 0.9953], ["Se", 0.4811, 0.6883, 0.1218], ["Mo", 0.6483, 0.1862, 0.0594], ["Se", 0.3151, 0.8536, 0.9951], ["Se", 0.3152, 0.8526, 0.1231], ["Mo", 0.8166, 0.52, 0.0591], ["Se", 0.4814, 0.1858, 0.9958], ["Se", 0.4817, 0.1859, 0.1235], ["Mo", 0.9819, 0.8525, 0.0602], ["Se", 0.648, 0.5195, 0.9962], ["Se", 0.6495, 0.5191, 0.1226], ["Mo", 0.9826, 0.3541, 0.059], ["Se", 0.6497, 0.0205, 0.9953], ["Se", 0.6474, 0.02, 0.1236], ["O", 0.8126, 0.6841, 0.3426], ["Ta", 0.5833, 0.8794, 0.6841], ["Ta", 0.743, 0.2902, 0.468], ["O", 0.3247, 0.9425, 0.7849], ["O", 0.3321, 0.7295, 0.7377], ["O", 0.1008, 0.3832, 0.6022], ["O", 0.8882, 0.2537, 0.7181], ["O", 0.0239, 0.144, 0.6681], ["O", 0.1371, 0.7792, 0.7199], ["O", 0.1583, 0.437, 0.7515], ["Ta", 0.9556, 0.9952, 0.2863], ["O", 0.5465, 0.7072, 0.6642], ["Ta", 0.0655, 0.8505, 0.5602], ["O", 0.1995, 0.7692, 0.3269], ["O", 0.6489, 0.4638, 0.4144], ["Ta", 0.6936, 0.5872, 0.7872], ["Ta", 0.3418, 0.5733, 0.4372], ["O", 0.93, 0.3626, 0.2537], ["O", 0.1183, 0.6735, 0.8084], ["Ta", 0.781, 0.3394, 0.7405], ["Ta", 0.1445, 0.0502, 0.6837], ["Ta", 0.4032, 0.596, 0.5514], ["O", 0.013, 0.8605, 0.2817], ["O", 0.8938, 0.4389, 0.4454], ["Ta", 0.4649, 0.3259, 0.4283], ["O", 0.6503, 0.7921, 0.3795], ["O", 0.9204, 0.1033, 0.5708], ["Ta", 0.0628, 0.6133, 0.4578], ["O", 0.1051, 0.9204, 0.8489], ["Ta", 0.5667, 0.1449, 0.3613], ["Ta", 0.1453, 0.5969, 0.7412], ["Ta", 0.5189, 0.0652, 0.8053], ["O", 0.3634, 0.0099, 0.3704], ["O", 0.0829, 0.7247, 0.5989], ["O", 0.0777, 0.972, 0.7518], ["O", 0.1447, 0.1205, 0.3138], ["O", 0.2621, 0.2013, 0.4204], ["O", 0.4503, 0.7097, 0.4822], ["O", 0.2481, 0.7754, 0.4377], ["Ta", 0.6643, 0.6281, 0.3886], ["O", 0.2884, 0.6458, 0.5802], ["O", 0.5378, 0.9492, 0.3773], ["O", 0.6465, 0.9175, 0.5386], ["Ta", 0.3364, 0.8212, 0.3762], ["O", 0.4474, 0.2422, 0.3576], ["Ta", 0.0788, 0.8072, 0.7898], ["O", 0.4954, 0.458, 0.7982], ["Ta", 0.7444, 0.0786, 0.5711], ["Ta", 0.2437, 0.0939, 0.3644], ["O", 0.7061, 0.3634, 0.5265], ["O", 0.8615, 0.0358, 0.3426], ["O", 0.0606, 0.5439, 0.5247], ["O", 0.7281, 0.1596, 0.4025], ["O", 0.429, 0.8761, 0.653], ["O", 0.5585, 0.2151, 0.4373], ["O", 0.6654, 0.1738, 0.5976], ["O", 0.7017, 0.2028, 0.7942], ["Ta", 0.0849, 0.5539, 0.5977], ["Ta", 0.6802, 0.6477, 0.27], ["O", 0.0072, 0.1618, 0.7897], ["O", 0.5873, 0.9479, 0.8357], ["Ta", 0.0919, 0.2214, 0.5961], ["Ta", 0.7376, 0.8161, 0.5107], ["O", 0.8746, 0.9627, 0.8452], ["Ta", 0.7252, 0.9783, 0.3922], ["O", 0.3747, 0.678, 0.374], ["O", 0.705, 0.3191, 0.3321], ["O", 0.6791, 0.517, 0.6189], ["O", 0.6027, 0.6809, 0.5517], ["Ta", 0.0766, 0.0681, 0.8337], ["Ta", 0.5532, 0.5385, 0.6566], ["Ta", 0.7059, 0.8895, 0.8144], ["O", 0.9688, 0.5793, 0.2953], ["O", 0.4318, 0.2996, 0.4997], ["O", 0.5599, 0.5617, 0.3239], ["O", 0.0504, 0.9314, 0.6302], ["O", 0.4607, 0.3886, 0.6974], ["O", 0.2419, 0.0072, 0.5495], ["O", 0.5439, 0.6054, 0.2201], ["O", 0.5314, 0.9889, 0.7346], ["O", 0.479, 0.2001, 0.7696], ["O", 0.6635, 0.2736, 0.2257], ["O", 0.1844, 0.2216, 0.5367], ["O", 0.8911, 0.4461, 0.6069], ["O", 0.094, 0.1471, 0.8991], ["O", 0.3029, 0.4664, 0.5029], ["O", 0.241, 0.1945, 0.6251], ["O", 0.7164, 0.9928, 0.641], ["O", 0.2195, 0.2317, 0.7248], ["O", 0.6911, 0.3246, 0.6799], ["O", 0.4671, 0.0948, 0.8715], ["O", 0.8912, 0.7144, 0.7911], ["Ta", 0.3351, 0.1963, 0.5596], ["O", 0.5453, 0.0793, 0.2931], ["O", 0.8968, 0.85, 0.5429], ["O", 0.2996, 0.0336, 0.6844], ["O", 0.7172, 0.5448, 0.8716], ["O", 0.6437, 0.7104, 0.8263], ["O", 0.6753, 0.6202, 0.7194], ["Ta", 0.0191, 0.7493, 0.3365], ["O", 0.2584, 0.1989, 0.8194], ["O", 0.9874, 0.6608, 0.4009], ["O", 0.7742, 0.8335, 0.2674], ["Ta", 0.391, 0.2958, 0.7648], ["O", 0.4122, 0.4828, 0.6045], ["O", 0.158, 0.5216, 0.4327], ["O", 0.7052, 0.9009, 0.7434], ["O", 0.7248, 0.7016, 0.4573], ["Ta", 0.3368, 0.8965, 0.7116], ["O", 0.947, 0.4968, 0.7429], ["O", 0.1048, 0.9182, 0.378], ["O", 0.4479, 0.4913, 0.4151], ["O", 0.7564, 0.5463, 0.2473], ["O", 0.133, 0.5755, 0.6692], ["O", 0.7869, 0.96, 0.456], ["O", 0.7176, 0.4391, 0.782], ["O", 0.053, 0.758, 0.4994], ["O", 0.4933, 0.2587, 0.5961], ["O", 0.7909, 0.187, 0.508], ["Ta", 0.7837, 0.3953, 0.2683], ["Ta", 0.0496, 0.2562, 0.73], ["Ta", 0.6975, 0.3568, 0.6033], ["O", 0.9718, 0.0834, 0.2297], ["H", 0.0426, 0.5618, 0.2921], ["H", 0.5786, 0.1374, 0.262], ["H", 0.9182, 0.283, 0.2363], ["H", 0.4583, 0.5235, 0.2192], ["H", 0.7574, 0.4896, 0.8777], ["H", 0.1788, 0.222, 0.9101], ["H", 0.7381, 0.6054, 0.9004], ["H", 0.377, 0.0705, 0.8816]]}, "structure_after_r2scan": {"lattice_angstrom": [[11.46, 0.0, 0.0], [-5.73, 9.924, 0.0], [0.0, 0.0, 25.906]], "sites_fractional": [["Mo", 0.1645, 0.7425, 0.0583], ["Se", 0.8311, 0.4079, 0.9936], ["Se", 0.8321, 0.4108, 0.1224], ["Mo", 0.3317, 0.0754, 0.0596], ["Se", 0.9991, 0.744, 0.9938], ["Se", 0.9974, 0.7409, 0.1227], ["Mo", 0.163, 0.241, 0.0594], ["Se", 0.8325, 0.9107, 0.9941], ["Se", 0.8295, 0.9077, 0.123], ["Mo", 0.3312, 0.5761, 0.0579], ["Se", 0.9969, 0.2417, 0.9951], ["Se", 0.9967, 0.2427, 0.1233], ["Mo", 0.4977, 0.9093, 0.0581], ["Se", 0.1643, 0.5758, 0.9941], ["Se", 0.165, 0.5758, 0.1224], ["Mo", 0.4971, 0.4079, 0.058], ["Se", 0.1652, 0.0739, 0.9964], ["Se", 0.1635, 0.0744, 0.1238], ["Mo", 0.6644, 0.7436, 0.0577], ["Se", 0.3289, 0.4066, 0.9944], ["Se", 0.3315, 0.4095, 0.1224], ["Mo", 0.8308, 0.0756, 0.059], ["Se", 0.4974, 0.7431, 0.9935], ["Se", 0.498, 0.7434, 0.1219], ["Mo", 0.6645, 0.2427, 0.0587], ["Se", 0.331, 0.9098, 0.9944], ["Se", 0.3314, 0.908, 0.123], ["Mo", 0.833, 0.5761, 0.0573], ["Se", 0.4969, 0.2409, 0.9945], ["Se", 0.4984, 0.2434, 0.1231], ["Mo", 0.9969, 0.9079, 0.0591], ["Se", 0.6642, 0.5761, 0.9942], ["Se", 0.6667, 0.5762, 0.1207], ["Mo", 0.9979, 0.4092, 0.0584], ["Se", 0.665, 0.0763, 0.9944], ["Se", 0.6635, 0.0755, 0.1228], ["O", 0.8084, 0.668, 0.3426], ["Ta", 0.5793, 0.8643, 0.6851], ["Ta", 0.7346, 0.272, 0.4687], ["O", 0.3253, 0.9321, 0.7858], ["O", 0.3341, 0.7186, 0.7372], ["O", 0.1, 0.3702, 0.6043], ["O", 0.8889, 0.2412, 0.7173], ["O", 0.0218, 0.1287, 0.6678], ["O", 0.1374, 0.7678, 0.7212], ["O", 0.1617, 0.428, 0.7502], ["Ta", 0.9497, 0.9798, 0.287], ["O", 0.5427, 0.6928, 0.6631], ["Ta", 0.0643, 0.8365, 0.5584], ["O", 0.1932, 0.749, 0.327], ["O", 0.6425, 0.4467, 0.4145], ["Ta", 0.6916, 0.5727, 0.7884], ["Ta", 0.3368, 0.5573, 0.4376], ["O", 0.9199, 0.3463, 0.2537], ["O", 0.1205, 0.6642, 0.809], ["Ta", 0.7812, 0.3255, 0.7414], ["Ta", 0.1398, 0.0348, 0.6837], ["Ta", 0.4003, 0.5805, 0.552], ["O", 0.0107, 0.8464, 0.283], ["O", 0.8897, 0.4196, 0.4474], ["Ta", 0.4573, 0.3089, 0.429], ["O", 0.6456, 0.7756, 0.3801], ["O", 0.9175, 0.0929, 0.5703], ["Ta", 0.0578, 0.594, 0.4573], ["O", 0.1022, 0.9104, 0.8493], ["Ta", 0.5612, 0.1279, 0.3614], ["Ta", 0.1463, 0.5872, 0.7423], ["Ta", 0.5197, 0.0523, 0.8069], ["O", 0.3572, 0.9912, 0.3708], ["O", 0.0803, 0.711, 0.5977], ["O", 0.0739, 0.9568, 0.7516], ["O", 0.1394, 0.1036, 0.3154], ["O", 0.256, 0.1796, 0.4227], ["O", 0.449, 0.6936, 0.4825], ["O", 0.2462, 0.7568, 0.4382], ["Ta", 0.661, 0.6113, 0.3878], ["O", 0.2882, 0.6319, 0.5821], ["O", 0.5318, 0.9314, 0.3786], ["O", 0.6407, 0.895, 0.5422], ["Ta", 0.3313, 0.8031, 0.376], ["O", 0.4401, 0.2241, 0.3584], ["Ta", 0.0769, 0.7961, 0.7913], ["O", 0.4936, 0.4405, 0.7976], ["Ta", 0.7391, 0.0595, 0.5724], ["Ta", 0.2372, 0.0751, 0.3655], ["O", 0.7016, 0.3467, 0.5276], ["O", 0.8576, 0.0186, 0.3442], ["O", 0.0639, 0.533, 0.525], ["O", 0.7216, 0.1435, 0.4023], ["O", 0.4291, 0.8681, 0.6533], ["O", 0.5512, 0.1983, 0.4379], ["O", 0.6655, 0.1594, 0.5989], ["O", 0.703, 0.1871, 0.7944], ["Ta", 0.0832, 0.5408, 0.5986], ["Ta", 0.6673, 0.631, 0.2683], ["O", 0.0114, 0.1559, 0.7893], ["O", 0.5803, 0.9306, 0.8366], ["Ta", 0.09, 0.2082, 0.5962], ["Ta", 0.7326, 0.7971, 0.5112], ["O", 0.873, 0.9515, 0.8423], ["Ta", 0.7193, 0.9608, 0.393], ["O", 0.3696, 0.6597, 0.3741], ["O", 0.6948, 0.3009, 0.3316], ["O", 0.6789, 0.503, 0.6196], ["O", 0.6, 0.6592, 0.5519], ["Ta", 0.075, 0.0594, 0.8345], ["Ta", 0.5521, 0.5252, 0.6566], ["Ta", 0.6997, 0.8719, 0.816], ["O", 0.9585, 0.5642, 0.293], ["O", 0.4295, 0.2879, 0.5007], ["O", 0.5536, 0.5469, 0.3244], ["O", 0.05, 0.9186, 0.6293], ["O", 0.4588, 0.3751, 0.6968], ["O", 0.2415, 0.9936, 0.5486], ["O", 0.5335, 0.6029, 0.2202], ["O", 0.5305, 0.9766, 0.7355], ["O", 0.4815, 0.187, 0.7685], ["O", 0.6524, 0.2474, 0.2271], ["O", 0.1817, 0.2071, 0.5369], ["O", 0.8901, 0.4316, 0.6064], ["O", 0.0897, 0.147, 0.8971], ["O", 0.2953, 0.4518, 0.5039], ["O", 0.2382, 0.1799, 0.6249], ["O", 0.7154, 0.9777, 0.643], ["O", 0.2182, 0.2174, 0.7235], ["O", 0.6914, 0.3102, 0.6805], ["O", 0.4751, 0.0933, 0.8718], ["O", 0.8897, 0.7003, 0.7914], ["Ta", 0.3329, 0.1819, 0.5603], ["O", 0.5391, 0.0587, 0.2941], ["O", 0.8937, 0.8328, 0.5425], ["O", 0.2985, 0.0236, 0.6856], ["O", 0.7134, 0.525, 0.8721], ["O", 0.6425, 0.6938, 0.8287], ["O", 0.6708, 0.6055, 0.7206], ["Ta", 0.0139, 0.7318, 0.3363], ["O", 0.2575, 0.1849, 0.818], ["O", 0.9809, 0.6409, 0.4007], ["O", 0.7709, 0.8169, 0.2684], ["Ta", 0.3902, 0.2793, 0.7639], ["O", 0.4088, 0.4641, 0.6043], ["O", 0.1516, 0.5023, 0.4321], ["O", 0.6961, 0.8794, 0.7451], ["O", 0.7195, 0.6847, 0.4569], ["Ta", 0.3367, 0.8871, 0.7124], ["O", 0.9481, 0.482, 0.7447], ["O", 0.0991, 0.8986, 0.3793], ["O", 0.4395, 0.4722, 0.4159], ["O", 0.7358, 0.5221, 0.2465], ["O", 0.1303, 0.567, 0.6699], ["O", 0.7775, 0.9418, 0.4574], ["O", 0.7172, 0.4253, 0.7817], ["O", 0.0519, 0.7435, 0.4983], ["O", 0.4915, 0.2429, 0.5968], ["O", 0.7724, 0.1603, 0.5076], ["Ta", 0.7714, 0.3761, 0.2673], ["Ta", 0.052, 0.2469, 0.729], ["Ta", 0.6952, 0.3414, 0.6044], ["O", 0.9648, 0.0727, 0.2321], ["H", 0.0302, 0.5445, 0.2875], ["H", 0.5724, 0.1163, 0.2623], ["H", 0.9102, 0.2662, 0.2373], ["H", 0.4562, 0.5235, 0.2067], ["H", 0.7145, 0.4431, 0.8794], ["H", 0.1678, 0.2305, 0.9073], ["H", 0.676, 0.546, 0.902], ["H", 0.3944, 0.0753, 0.8898]]}, "definitions": "The barrier for holes is the channel's valence edge less the insulator's, and that for electrons is the insulator's conduction edge less the channel's. By our own rule, the glass's valence edge passes over one filled level for every 20 anions, which in oxides usually puts it 0.2 to 0.7 eV under the highest, and with nitrogen can put it further. Its conduction edge passes over up to as many empty levels that are spread over fewer than ten atoms.", "run_times": ["r²SCAN and HSE06 on the channel in our DFT code, 2 runs (3 to 12 atoms): 10 to 58 s each on 16 vCPUs (AMD EPYC).", "melt, quench and vibrations of the glass with PET-MAD, 6 runs (98 atoms): 900 to 1,981 s each on 4 vCPUs (AMD EPYC, Intel Xeon).", "r²SCAN relaxation of the glass in our DFT code, 6 runs (98 atoms): 135 to 507 s each on 16 vCPUs (AMD EPYC, Intel Xeon).", "levels of the glass in our DFT code, once with HSE06 and twice with dielectric-dependent PBE0, 6 runs (98 atoms): 205 to 414 s each on 16 vCPUs (AMD EPYC).", "melt and quench of the film with PET-MAD, 16 runs (131 atoms): 1,099 to 2,170 s each on 4 vCPUs (AMD EPYC, Intel Xeon).", "relaxation of the sheet on the film with PET-MAD and D3, 16 runs (167 atoms): 329 to 909 s each on 4 vCPUs (AMD EPYC, Intel Xeon).", "r²SCAN+rVV10 relaxation of the stack in our DFT code, 16 runs (167 atoms): 90 to 178 s each on 16 vCPUs (AMD EPYC)."]}